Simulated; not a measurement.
{"formula": "Ho6CoTe2", "space_group": "P-62m", "property": "Bader charges", "method": {"name": "r²SCAN+rVV10, with Bader's analysis of the density", "program": "our DFT code", "known_error": "In our tests on ten compounds of lanthanides with 4f in the core, our DFT code's charge on the lanthanide was 0.03 to 0.08 e higher than VASP's, and no other element's differed by more."}, "notes": ["Sites are numbered by element in the order of the structure's list, and are given only where an element's atoms differ by 0.05 e or more.", "A Bader charge is not an oxidation state: in a salt it's usually smaller, and in an alloy it also counts how the atoms share the space.", "Our own script averages the atoms' charges, and gives any maximum of the density on a bond between two like atoms of a non-metal or metalloid to those atoms.", "Electrons between the atoms, as in an electride, count as an atom's unless the density has a maximum there.", "The values leave out spin–orbit coupling.", "The remaining notes are on the crystal's structure and ground state.", "Ho is calculated as trivalent, with its 4f electrons held in the core, so their moment and levels are left out. Its PAW file is pslibrary's, regenerated with an added f projector that was set by agreement with VASP.", "The ground state's values with spin–orbit coupling are our DFT code's without it, plus the changes that VASP finds in r²SCAN, since our DFT code can't add it with our PAW files that hold 4f electrons in the core.", "r²SCAN+rVV10 can give a metal moments that are too large, or that the real one lacks, and can choose the wrong order."], "caution": "The crystal's structure or ground state is in some doubt; see the notes after the results.", "values": {"mean_charges_e": {"Ho": 0.97, "Co": -2.4, "Te": -1.72}, "charges_of_unlike_sites_e": {"Ho1": 1.03, "Ho2": 0.92}, "mean_basin_volumes_Å3": {"Ho": 21.2, "Co": 28.3, "Te": 36.4}}, "structure": {"cell": {"a": 8.214, "c": 3.91}, "sites": [["Ho", "3f", 0.3986, 0, 0], ["Ho", "3g", 0.7652, 0, 0.5], ["Co", "1a", 0, 0, 0], ["Te", "2d", "1/3", "2/3", 0.5]], "relaxed_in": "r²SCAN+rVV10", "starting_structure": "a calculated one from the Materials Project"}, "ground_state": {"method": "r²SCAN+rVV10", "program": "our DFT code", "energy_above_hull_meV_per_atom": null, "magnetic_order_without_4f_moments": "ferromagnetic", "kind_of_order_is_decided_in_this_method": false}, "notes_on_the_results": {"notes": ["The remaining notes are on the crystal's structure and ground state.", "The magnetic order is undecided, since the lowest states are too close to rank with confidence.", "Its lanthanide's own metal may have a lower magnetic order or stacking than we have counted, which could raise the energy above the hull slightly."]}, "run_times": {"this_property": ["Our DFT code, r²SCAN+rVV10 single point with Bader charges (9 atoms, 468 k-points, spin-polarised): 76 s on 16 vCPUs (AMD EPYC)."]}}